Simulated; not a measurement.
{"formula": "Na10SrSn12", "space_group": "I-43m", "property": "electronic permittivity and Born charges", "method": {"name": "HSE06 perturbation theory, with the ions held, on the structure from r²SCAN", "program": "dft", "known_error": "In our tests of HSE06 on 19 crystals without moments, the electronic permittivity was typically 2% from the measured one, and at worst 35% too low."}, "notes": ["The structure's stability wasn't tested in HSE06.", "The values leave out spin–orbit coupling."], "caution": "Some of these results are doubtful; see the notes after them.", "structure": {"cell": {"a": 11.261}, "sites": [["Na", "8c", 0.1941, 0.1941, 0.1941], ["Na", "12d", 0.25, 0.5, 0], ["Sr", "2a", 0, 0, 0], ["Sn", "24g", 0.0917, 0.0917, 0.7202]], "relaxed_in": "r²SCAN", "starting_structure": "a measured one from the Crystallography Open Database"}, "values": {"electronic_permittivity": null, "refractive_index": null, "principal_refractive_indices": null, "birefringence": null, "reflectance_below_the_gap": null, "electronic_polarisability_Å3_per_formula_unit": null, "electronic_permittivity_tensor": null, "born_charges_e": null}, "ground_state": {"method": "r²SCAN", "program": "dft", "energy_above_hull_meV_per_atom": 0, "magnetic_order": "none"}, "notes_on_the_results": {"notes": ["Those differ slightly, which adds to the error of any difference between the runs, and can by itself fail a check.", "The numbers that follow are only as calculated, and are too unsure to count as results. The response to a field didn't converge with the k-points of our usual mesh, and no finer one was run.", "Electronic permittivity ε∞, with the ions held: 11.65. Well below the gap and above the vibrations, the mean gives a refractive index of 3.413.", "Born charges in e, as means over directions: Na1 +1.13 (principal values +0.44, +0.44 and +2.50), Na2 +1.58 (principal values +1.21, +1.76 and +1.76), Sr −0.78, Sn −1.10 (principal values −1.81, −0.84 and −0.65).", "Where the gap without exact exchange is narrow or closed, as it is here, HSE06's electronic permittivity can be far off.", "The remaining notes are on the crystal's structure and ground state.", "At its size, the gap in r²SCAN is typically 20 to 40% too narrow, by our tests, and can be under half the real one."]}, "run_times": {"this_property": ["HSE06 single point (23 atoms, 3×3×3 k-mesh): 2.0 min on 16 vCPUs (Intel Xeon).", "HSE06 DFPT permittivity and Born charges with their ground state (23 atoms, 3×3×3 k-mesh): 11 min on 32 vCPUs (AMD EPYC).", "r²SCAN DFPT permittivity and Born charges with their ground state (23 atoms, 3×3×3 k-mesh): 88 s on 16 vCPUs (Intel Xeon).", "r²SCAN DFPT permittivity and Born charges with their ground state (23 atoms, 32 k-points, 108-point k-mesh for the density and further k-points of its own for the field's response): 1.8 min on 16 vCPUs (AMD EPYC).", "Together these used 7.1 vCPU-hours."]}}